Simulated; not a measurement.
{"formula": "Ca3TeSe2", "space_group": "P-3m1", "property": "refractive index and optical absorption", "method": {"name": "r²SCAN+rVV10 by independent particles, moved to HSE06's gap, without excitons, local fields, phonons or spin–orbit coupling", "program": "dft", "known_error": "In our tests on 54 crystals with direct gaps over 1.2 eV, it missed the refractive index measured below the gap by 3% on average, while Abbe numbers were about a quarter too high, and absorption near the edge was often only half the measured."}, "notes": ["If p, d or f levels of Te form a band edge, spin–orbit coupling mixes them, which can shrink the spread between polarisations.", "The onsets share the error of HSE06's gap. In our tests on 150 semiconductors to which it gave 1 to 4 eV, HSE06 missed the measured gap by 0.3 eV on average, and was up to about 1 eV too narrow in ionic ones.", "The remaining notes are on the crystal's structure and ground state.", "The gap in r²SCAN+rVV10 is typically 20 to 30% too narrow, by our tests.", "With spin–orbit coupling a gap in r²SCAN+rVV10 is usually too narrow, so it needn't be nearer the real one than the gap without."], "caution": "Some of these results are doubtful; see the notes after them.", "structure": {"cell": {"a": 4.276, "c": 10.509}, "sites": [["Ca", "1a", 0, 0, 0], ["Ca", "2d", "1/3", "2/3", 0.3185], ["Te", "1b", 0, 0, 0.5], ["Se", "2d", "1/3", "2/3", 0.8405]], "relaxed_in": "r²SCAN+rVV10", "starting_structure": "a calculated one from the Open Quantum Materials Database"}, "values": {"refractive_index_at_long_wavelengths": 2.32, "electronic_permittivity": 5.4, "refractive_index_at_589_nm": 2.46, "birefringence_at_long_wavelengths": 0.002, "birefringence_at_589_nm": 0.003, "abbe_number": null, "onset_of_direct_absorption_at_1_per_μm_eV": 3.21, "onset_above_band_gap_eV": 0.92, "onset_of_direct_absorption_at_10_per_μm_eV": 3.74, "direct_absorption_at_589_nm_per_μm": 0, "efficiency_of_an_ideal_solar_cell_0.5_μm_thick_by_direct_absorption_percent": 1.8}, "ground_state": {"method": "r²SCAN+rVV10", "program": "dft", "energy_above_hull_meV_per_atom": 18, "magnetic_order": "none"}, "notes_on_the_results": {"notes": ["Every transition is moved up by 0.49 eV, which makes the least direct gap 3.20 eV, as in HSE06. The band gap in HSE06 is 2.29 eV, and without phonons nothing is absorbed between the two.", "The transition across r²SCAN+rVV10's least direct gap, at M, is allowed: its Kane energy 2|p|²/m is 1.13 eV, as a mean over polarisations (1.7 across c and 0.00 along c).", "Some polarisation reaches 1 per μm at 3.20 eV, and at 3.70 eV all of them do, a spread of 0.49 eV. By axis, it is first reached at 3.20 eV across c and 3.70 eV along c.", "Up to 10 eV, the mean ε₂, smoothed, has a peak of 8.8 at 6.3 eV.", "The mean index rises by 0.1169 from 656 to 486 nm, for an Abbe number of 12.5, which doesn't count, since with phonons the crystal would absorb some of that light across its indirect gap.", "Sunlight (AM1.5G) offers 9.1 mA/cm² above the band gap of 2.29 eV, of which a film 500 nm thick on a mirror, with no reflection at its front, absorbs 1.0 by direct transitions. With only the radiative loss of a perfect absorber with that gap, a film's efficiency would be 1.8%. With so indirect a gap a real film also absorbs with a phonon's help, as silicon does, and could be far more efficient.", "Spin–orbit coupling, which is left out, narrows the least direct gap by 0.07 eV, and may move the onsets by as much."]}, "run_times": {"this_property": ["HSE06 single point with band energies (6 atoms, 81 k-points, bands at 2 k-points): 19 s on 16 vCPUs (AMD EPYC).", "r²SCAN+rVV10 single point with independent-particle optics, 2 runs (6 atoms, 144 k-points): 13 s (1 k-point for the optics, 29 empty bands) and 2.2 min (46 empty bands) on 4 vCPUs (AMD EPYC).", "Together these used 15 vCPU-minutes."]}}